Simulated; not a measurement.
{"material": "amorphous Hf₈₀Al₁₅Zr₅ oxynitride with 27% N", "family": "amorphous high-κ oxides", "design": {"base": "Hf", "second": "Zr", "second_percent": 5, "third": "Al", "third_percent": 15, "fourth": null, "fourth_percent": 0, "nitrogen": 27}, "nominal_atomic_percent": {"Al": 5.56, "Hf": 29.67, "N": 16.99, "O": 45.92, "Zr": 1.85}, "method": "One cell of this glass, which learned potentials quenched from the melt and DFT then relaxed. One cell's values scatter about the glass's. Springs kept the hot anions from pairing. So fast a quench leaves more disorder than a real glass has, and the composition may really crystallise or unmix. VASP then calculated the cells in r²SCAN+rVV10 at one k-point, without spin. A cell counts as relaxed if no force is over 0.15 eV/Å. A learned potential proposes how the ions follow a strain or a field, and directions in which it slides are pinned. That can leave one cell's modulus a fifth too high. The moduli are Voigt's averages, an upper bound. Neighbours are counted within 1.32 times the cation's usual distance to its three nearest anions, and their means are over the cations. The mean bond length averages each kind of bond's median. The formation energy is from the elements' crystals and molecules, whose runs had their own cutoff and k-meshes, with no correction. The electrons' responses are plain r²SCAN's. The spectrum is of independent electrons on a finer mesh, with the empty bands raised by HSE06's shift. Tauc's line is fitted where α is 30,000 to 200,000 per cm, and no gap is given where it ends well below the cells' lowest transitions. The index is at 633 nm, from ε∞ in a finite field, with that spectrum's dispersion.", "check_against_measurements": {"summary": "Against measurements on dense films and bulk glasses of oxides and oxynitrides, this method's mean error, and its root-mean-square error in a change, were: density 1% low and 5% (45 cases); Young's modulus 18% low and 21% (29 cases); index 1% high and 3% (34 cases); dielectric constant κ 3% low and 37% (76 cases); Tauc gap 13% low and 23% (31 cases, and 1 with no value). Over amorphous materials of all sorts, they were 1% high and 2% for 50 bond lengths, and 1% high and 13% for 53 coordination numbers. No formation energy or thermal conductivity was compared.", "properties": {"density": {"bar": "met", "least_change_taken_as_resolved": "12%"}, "Young's modulus": {"bar": "missed, with an error in a change of 21% (23% among films), against a bar of 11% and 64% for predicting no change", "least_change_taken_as_resolved": "26%"}, "refractive index": {"bar": "missed, with an error in a change of 4.1% among films, against a bar of 3.5% and 19% for predicting no change", "least_change_taken_as_resolved": "7%"}, "dielectric constant κ": {"bar": "missed, with an error in a change of 37% (45% among films), against a bar of 15% and 90% for predicting no change", "least_change_taken_as_resolved": "57%"}, "Tauc gap": {"bar": "missed, with an error in a change of 23%, against a bar of 9% and 39% for predicting no change", "least_change_taken_as_resolved": "26%"}, "mean bond length": {"bar": "missed, with an error in a change of 2.7% among films, against a bar of 2% and 22% for predicting no change", "least_change_taken_as_resolved": "4%"}, "mean coordination number": {"bar": "missed, with an error in a change of 13% (15% among films), against a bar of 10% and 69% for predicting no change", "least_change_taken_as_resolved": "17%"}}}, "atoms_in_the_cell": {"Al": 5, "Hf": 30, "N": 17, "O": 46, "Zr": 2}, "density_g_per_cm3": 8.962, "youngs_modulus_gpa": 182.529, "mean_coordination": 5.946, "mean_bond_length_angstrom": 2.101, "formation_energy_ev_per_atom": -3.105, "static_dielectric_constant": 20.005, "refractive_index": 2.26, "tauc_gap_ev": 3.577, "bulk_modulus_gpa": 160.629, "shear_modulus_gpa": 69.635, "electronic_dielectric_constant": 4.878, "hse06_gap_between_levels_at_gamma_ev": 3.748, "failures": [], "structure_from_the_learned_potential": {"cubic_cell_side_angstrom": 10.723, "positions_angstrom": {"Al": [[1.987, 3.354, 0.887], [7.577, 5.953, 0.388], [1.809, 5.954, 2.723], [6.939, 9.19, 6.442], [9.666, 7.896, 10.03]], "Hf": [[5.265, 0.152, 4.123], [7.275, 2.731, 3.262], [10.227, 8.596, 2.588], [6.278, 8.677, 10.624], [8.228, 3.114, 10.48], [7.214, 5.356, 5.257], [6.728, 8.108, 3.318], [9.936, 3.937, 2.713], [4.732, 5.57, 2.506], [3.574, 1.779, 6.555], [9.451, 5.28, 7.324], [1.376, 4.509, 5.64], [10.029, 0.862, 5.17], [1.692, 9.589, 5.213], [7.774, 0.431, 1.221], [6.077, 4.356, 8.169], [4.238, 6.525, 5.555], [5.599, 1.191, 9.267], [4.663, 2.188, 1.523], [2.731, 10.337, 9.904], [0.138, 2.28, 8.438], [1.991, 1.732, 3.47], [7.378, 1.97, 6.563], [2.985, 8.754, 2.138], [3.04, 4.057, 8.894], [1.38, 7.117, 7.682], [3.645, 7.07, 10.076], [0.108, 0.43, 0.379], [0.088, 5.345, 10.325], [9.716, 7.985, 5.797]], "N": [[10.342, 9.609, 4.559], [5.751, 6.429, 4.054], [9.405, 1.228, 7.127], [0.215, 6.269, 6.152], [1.243, 0.754, 9.342], [9.541, 10.26, 1.726], [10.278, 6.667, 8.795], [8.601, 2.467, 1.775], [8.228, 6.643, 6.286], [2.671, 8.472, 8.828], [7.668, 3.987, 6.759], [4.697, 2.857, 8.041], [6.305, 1.014, 2.582], [8.37, 4.444, 3.789], [6.982, 10.443, 10.035], [3.224, 6.629, 1.486], [9.377, 1.447, 10.036]], "O": [[5.261, 8.091, 8.987], [4.541, 5.491, 9.119], [4.653, 8.995, 3.318], [4.241, 8.834, 0.466], [10.66, 3.691, 6.727], [10.408, 7.316, 0.811], [2.095, 2.744, 7.618], [5.525, 8.11, 6.357], [9.916, 9.55, 9.674], [8.715, 7.665, 3.543], [3.742, 10.508, 5.735], [7.054, 4.802, 9.903], [7.938, 7.485, 10.296], [2.901, 8.021, 6.097], [6.972, 9.235, 1.723], [7.234, 2.309, 8.647], [5.516, 1.792, 5.433], [5.414, 5.255, 6.456], [2.009, 5.912, 9.499], [1.126, 1.87, 1.488], [0.7, 4.958, 3.797], [2.733, 2.91, 5.056], [9.034, 4.95, 0.819], [6.343, 2.249, 0.203], [0.581, 8.815, 6.854], [0.99, 4.82, 1.419], [6.885, 9.597, 4.706], [0.008, 2.342, 3.896], [1.178, 3.556, 9.938], [3.845, 1.027, 2.995], [6.585, 0.027, 7.359], [5.673, 3.794, 2.437], [1.36, 0.804, 5.607], [4.185, 0.82, 0.047], [3.971, 0.249, 8.255], [1.385, 7.705, 3.102], [2.709, 5.48, 6.91], [3.581, 3.428, 0.024], [8.164, 1.582, 4.73], [3.181, 5.702, 4.016], [1.681, 9.68, 0.798], [8.553, 9.123, 7.099], [1.996, 10.248, 3.334], [6.238, 6.601, 1.369], [2.986, 3.284, 2.398], [9.62, 4.036, 9.117]], "Zr": [[4.142, 9.093, 7.469], [8.628, 10.656, 8.626]]}}, "structure_relaxed_by_dft": {"cubic_cell_side_angstrom": 10.719, "positions_angstrom": {"Al": [[1.997, 3.368, 0.895], [7.566, 5.948, 0.393], [1.807, 5.965, 2.734], [6.938, 9.194, 6.436], [9.674, 7.896, 10.043]], "Hf": [[5.244, 0.153, 4.13], [7.289, 2.737, 3.25], [10.232, 8.623, 2.594], [6.277, 8.65, 10.623], [8.225, 3.113, 10.467], [7.197, 5.354, 5.244], [6.709, 8.111, 3.32], [9.948, 3.955, 2.708], [4.697, 5.536, 2.502], [3.557, 1.774, 6.557], [9.443, 5.263, 7.317], [1.384, 4.503, 5.643], [10.028, 0.866, 5.158], [1.699, 9.576, 5.204], [7.744, 0.433, 1.216], [6.062, 4.347, 8.163], [4.233, 6.516, 5.549], [5.597, 1.185, 9.258], [4.671, 2.176, 1.526], [2.74, 10.332, 9.894], [0.124, 2.284, 8.432], [1.991, 1.732, 3.47], [7.387, 1.961, 6.559], [2.982, 8.76, 2.13], [3.029, 4.052, 8.895], [1.381, 7.114, 7.686], [3.65, 7.054, 10.078], [0.119, 0.438, 0.379], [0.09, 5.354, 10.334], [9.708, 7.977, 5.784]], "N": [[10.347, 9.615, 4.546], [5.733, 6.416, 4.037], [9.39, 1.223, 7.118], [0.21, 6.255, 6.16], [1.261, 0.774, 9.338], [9.529, 10.257, 1.713], [10.278, 6.667, 8.795], [8.616, 2.462, 1.771], [8.217, 6.633, 6.291], [2.686, 8.461, 8.815], [7.657, 3.975, 6.739], [4.678, 2.849, 8.053], [6.285, 1.032, 2.587], [8.373, 4.441, 3.79], [6.978, 10.424, 10.022], [3.205, 6.63, 1.488], [9.383, 1.444, 10.005]], "O": [[5.269, 8.075, 8.977], [4.545, 5.482, 9.114], [4.638, 8.993, 3.327], [4.238, 8.824, 0.466], [10.649, 3.672, 6.714], [10.43, 7.307, 0.82], [2.082, 2.762, 7.606], [5.535, 8.099, 6.346], [9.929, 9.548, 9.673], [8.705, 7.691, 3.554], [3.72, 10.504, 5.726], [7.058, 4.804, 9.89], [7.954, 7.483, 10.32], [2.907, 8.011, 6.088], [6.929, 9.25, 1.728], [7.219, 2.321, 8.64], [5.502, 1.767, 5.464], [5.407, 5.24, 6.448], [2.01, 5.914, 9.504], [1.142, 1.884, 1.491], [0.692, 4.981, 3.808], [2.74, 2.908, 5.053], [9.023, 4.95, 0.827], [6.365, 2.214, 0.205], [0.588, 8.804, 6.831], [0.999, 4.826, 1.431], [6.875, 9.604, 4.706], [0.017, 2.354, 3.889], [1.179, 3.564, 9.948], [3.837, 1.023, 2.991], [6.579, 0.02, 7.368], [5.696, 3.793, 2.405], [1.356, 0.804, 5.6], [4.189, 0.817, 0.044], [3.978, 0.24, 8.248], [1.402, 7.719, 3.139], [2.705, 5.472, 6.92], [3.591, 3.435, 0.035], [8.159, 1.573, 4.723], [3.169, 5.686, 4.022], [1.678, 9.684, 0.793], [8.553, 9.108, 7.092], [1.974, 10.257, 3.32], [6.2, 6.596, 1.347], [3.006, 3.307, 2.409], [9.621, 4.035, 9.114]], "Zr": [[4.152, 9.082, 7.457], [8.625, 10.634, 8.622]]}}, "run_times": ["melt and quench on the learned potential PET-MAD-S 1.6 (with VASP's single points, to correct its pressure), 6 runs (97 to 105 atoms): 4,575 to 6,241 s each on 4 vCPUs (AMD EPYC, Intel Xeon).", "r²SCAN+rVV10 relaxation in VASP, 6 runs (97 to 105 atoms): 394 to 1,379 s each on 16 vCPUs (AMD EPYC).", "r²SCAN response to a field in VASP, 4 runs (100 to 105 atoms): 947 to 1,639 s each on 16 vCPUs (AMD EPYC, Intel Xeon).", "r²SCAN+rVV10 force constants in VASP, 4 runs (100 to 105 atoms): 571 to 1,027 s each on 16 vCPUs (AMD EPYC, Intel Xeon).", "r²SCAN+rVV10 elastic constants in VASP, 6 runs (97 to 105 atoms): 842 to 1,601 s each on 16 vCPUs (AMD EPYC, Intel Xeon).", "HSE06 levels in VASP, 4 runs (100 to 105 atoms): 171 to 291 s each on 16 vCPUs (AMD EPYC, Intel Xeon).", "r²SCAN optical spectrum in VASP, 4 runs (100 to 105 atoms): 540 to 901 s each on 16 vCPUs (AMD EPYC)."]}